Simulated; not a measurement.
{"formula": "Ga2SeS2", "space_group": "Cc", "property": "orbital make-up of the electronic states", "method": {"name": "r²SCAN, with Löwdin's projections of the states", "program": "our DFT code", "known_error": "In our tests on 61 crystals, our DFT code and VASP agreed within 0.05 eV on a centre and 1 point on a share nine times in ten, but another choice of orbitals often changes a share by 10 to 60% of itself, and typically moves a centre by 0.1 eV, or by 0.3 for an early metal's d and 0.7 for a metal's p."}, "notes": ["Our DFT code projects the states on free atoms' orbitals, made orthogonal by Löwdin's method, and our own script averages over energy, so counts and shares are approximate.", "A shell's centre is the mean energy of the middle 80% of its filled states, over all its element's atoms, and its marks are the means around their 10% and 90% points. Its count includes its share of the bonds, so a formally empty shell has one too.", "Energies are from the valence-band top, and states are counted down to −17 eV. A shell may have gaps between its marks, so its centre is a mean and needn't be a level. Weight in a distant band can pull a mark far out, and the centre too.", "The shares of the highest filled and the lowest empty state are means over any states that are degenerate with them. Those within 0.3 eV can differ, since a flatter band nearby can outweigh that state.", "The rest of the states lies in shells that aren't named, such as most elements' outer s, or in no orbital, as between the atoms.", "These states are calculated without spin–orbit coupling, which would split Se 4p.", "The remaining notes are on the crystal's structure and ground state.", "The gap in r²SCAN is typically 20 to 30% too narrow, by our tests."], "values": {"filled_shells": {"Ga 4s": {"electrons_per_atom": 1.0, "centre_eV": -7.44, "lower_mark_eV": -13.5, "upper_mark_eV": -4.2}, "Ga 4p": {"electrons_per_atom": 1.7, "centre_eV": null, "lower_mark_eV": null, "upper_mark_eV": -1.8}, "Se 4p": {"electrons_per_atom": 4.4, "centre_eV": -2.61, "lower_mark_eV": -5.8, "upper_mark_eV": -0.9}, "S 3p": {"electrons_per_atom": 4.6, "centre_eV": -2.55, "lower_mark_eV": -5.9, "upper_mark_eV": -0.6}}, "shares_within_0.3_eV_of_the_valence_band_top_percent": {"S 3p": 85, "Se 4p": 11, "Ga 4p": 2, "the rest": 2}, "shares_within_0.3_eV_of_the_conduction_band_bottom_percent": {"Ga 4s": 47, "S 3p": 18, "Se 4p": 11, "Ga 4p": 6, "the rest": 19}, "shares_of_the_highest_filled_state_percent": {"S 3p": 83, "Se 4p": 14, "Ga 4p": 1, "the rest": 2}, "shares_of_the_lowest_empty_state_percent": {"Ga 4s": 50, "S 3p": 15, "Se 4p": 10, "Ga 4p": 4, "the rest": 20}}, "structure": {"cell": {"a": 11.375, "b": 6.634, "c": 7.21, "beta": 121.1}, "sites": [["Ga", "4a", 0, 0.0601, 0], ["Ga", "4a", 0.1631, 0.3959, 0.4982], ["Se", "4a", 0.0225, 0.4151, 0.106], ["S", "4a", 0.2011, 0.0909, 0.6407], ["S", "4a", 0.3643, 0.4217, 0.123]], "relaxed_in": "r²SCAN", "starting_structure": "a calculated one from the Open Quantum Materials Database"}, "ground_state": {"method": "r²SCAN", "program": "our DFT code", "energy_above_hull_meV_per_atom": 2, "magnetic_order": "none"}, "notes_on_the_results": {"notes": ["Part of Ga 4p lies far down, among the s bands, which pull its lower mark down to −13.1 eV, and can pull its centre too, which comes out at −5.89 eV, so neither is given as a value."]}, "run_times": {"this_property": ["Our DFT code, r²SCAN single point with density of states (10 atoms, 100 k-points, 900-point k-mesh for the density of states): 39 s on 16 vCPUs (AMD EPYC)."]}}